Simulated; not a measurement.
{"material": "Two layers of HfSSe (S–Hf–Se from the bottom), antiparallel", "series": ["One layer on HfSSe (S–Hf–Se from the bottom), antiparallel, on a common lattice: the upper layer changes", "HfSSe (S–Hf–Se from the bottom) on one layer, antiparallel, on a common lattice: the lower layer changes"], "method": "Plane-wave PAW DFT in VASP, with static nuclei and a dipole correction, for a free-standing stack. It's relaxed in r²SCAN+rVV10 at 380 eV and 12×12 k-points, and again in each of rev-vdW-DF2, optB86b-vdW and LDA, on that method's own lattice. The lattice is the lone layer's. HSE06-D3(BJ) gives single points on the r²SCAN+rVV10 structures, at 350 eV and 9×9 k-points. Levels are generalised Kohn–Sham ones, on the mesh and the lines of symmetry, or for HSE06 on its mesh and at the main method's edges and valleys. Spin–orbit coupling is left out unless it's named, and starts with spin were tried in r²SCAN+rVV10. Each layer's type of structure is assumed, and it may never have been made in that form. The whole upper layer is shifted along the cell's long diagonal, and at each shift only its mean place in the plane is held. Each stacking keeps its symmetry, which in the hollows is threefold. Barriers and stresses are read from a Fourier series through those energies and slopes. Real bilayers switch by moving their walls, so the barrier gives no coercive field. The FFT grids are set by hand, so that compared runs share them, and VASP warns wherever one is under its accurate size.", "definitions": "In the eclipsed stacking the facing anions lie over each other, and the hollow ones are a third and two thirds of the cell's long diagonal from it. A stacking's letters are its planes' sites from the bottom, with capitals for the anions and a space between layers. Two layers are parallel if the sites run the same way from the first plane of each to its second. The binding energy is against the layers alone on the same lattice, per area of one interface, and a spacing is between the facing planes of atoms. The potential's step is the electrostatic potential in the vacuum above less that below, and so is positive where the dipole points up. An electron's vacuum level is that much higher below than above. The polarisation is the dipole per area, which is ε₀ times the step. The moved electrons are those that cross the middle of a gap as the layers are put together.", "known_errors": ["Against measurements, r²SCAN+rVV10's mean absolute error, as a share of their mean, is 16% for the steps of BN's and four dichalcogenides' parallel stacks of 2 to 6 layers (chiefly Wang et al., arXiv:2108.07659, and Cao et al., arXiv:2407.20303; 14 values, mostly too low; 18% in changes between like cases, with 13 of 16 the right way; mark met); 2.8% for a BN bilayer's steps up to 1.7 GPa (arXiv:2609.30491; 5 values, mostly too high; 13% in changes between like cases, with 10 of 10 the right way; mark met); 6% for the splittings at K between the layers of WSe₂ (2 values; 36% in changes between like cases, with 1 of 1 the right way; mark met); 7% for bilayers' shear modes (10 values, mostly too low; 29% in changes between like cases, with 4 of 4 the right way; mark met); 6% for their breathing modes (7 values, mostly too low; 48% in changes between like cases, with 5 of 5 the right way; mark met); 51% for a shear wall's width in WS₂ (Weston et al., arXiv:1911.12664, who don't define it; 1 value, too high; mark missed); 0.3% for hexagonal layers' lattice constants, against their bulk crystals' (11 values, mostly too high; 2.2% in changes between like cases, with 53 of 53 the right way; mark met); 1.6% for the distances between layers' middles, against their bulk crystals' (13 values, mostly too high; 3.4% in changes between like cases, with 67 of 67 the right way; mark met). The marks are our own, and were set beforehand.", "Barriers and binding energies weren't checked against measurements. In an early sample of these bilayers, the bridge's energy differs from the RPA's by 6% (40 cases, and 30% at worst) in r²SCAN+rVV10, and by 77% (40 cases, mostly above, and 124% at worst) in HSE06-D3(BJ). Neither the RPA nor HSE06-D3(BJ) has its own spacings, on which that energy depends steeply.", "The LDA has no long-range dispersion. Its binding energies in an early sample of bilayers differ from r²SCAN+rVV10's by 34% (144 cases, mostly below, and 50% at worst).", "In an early sample, Quantum ESPRESSO differs from VASP by 7% (47 cases, mostly below, and at worst −9.9 against +1.9 mV) in the step, and 11% (56 cases, mostly below, and 18% at worst) in the bridge's energy. Each such percentage is the sum of the differences' sizes over the sum of the values'. A later case can differ by more than the sample's worst.", "A Janus layer's own step differs between the codes through Quantum ESPRESSO's potentials, which were made for PBE. In one MoSSe layer its step is 11% under VASP's with PseudoDojo's and 5% over with SG15's, while harder potentials move VASP's by under 2%.", "Band edges and gaps weren't checked against measurements. These methods' gaps, HSE06's included, are usually under a free layer's quasiparticle gap."], "layers_from_the_bottom": [{"layer": "HfSSe (S–Hf–Se from the bottom)", "structure": "octahedral (T)", "r²SCAN+rVV10": {"own_lattice_constant_A": 3.687, "strain_percent": 0.0, "size_of_its_own_step_V": 0.055}}], "symmetry": "The two hollow stackings aren't related by symmetry, so they can differ in energy, and their dipoles needn't be opposite.", "lattice_constant_A": {"r²SCAN+rVV10": 3.687, "rev-vdW-DF2": 3.675, "optB86b-vdW": 3.669, "LDA": 3.618}, "binding_energy_in_the_lower_hollow_meV_per_A2": {"r²SCAN+rVV10": 16.43, "LDA": 11.15}, "stackings": {"first hollow": {"sites": "AbC AcB", "spacing_A": {"r²SCAN+rVV10": 3.155, "rev-vdW-DF2": 3.082, "optB86b-vdW": 3.088, "LDA": 2.95}, "potential's_step_mV": {"r²SCAN+rVV10": -52.7, "rev-vdW-DF2": 30.0, "optB86b-vdW": 42.9, "LDA": 4.2, "HSE06-D3(BJ)": -46.6}, "upward_force_left_on_the_upper_layer_eV_per_A_per_cell": {"HSE06-D3(BJ)": -0.114}, "electrons_moved_up_1e12_per_cm2": {"r²SCAN+rVV10": [-1.01]}, "shear_mode_of_rigid_layers_per_cm": {"r²SCAN+rVV10": 12.0, "rev-vdW-DF2": 11.9, "optB86b-vdW": 11.9, "LDA": 11.8}, "breathing_mode_of_rigid_layers_per_cm": {"r²SCAN+rVV10": 27.7, "rev-vdW-DF2": 28.2, "optB86b-vdW": 28.0, "LDA": 29.3}, "gap_eV": {"r²SCAN+rVV10": 1.089, "rev-vdW-DF2": 0.635, "rev-vdW-DF2 with spin–orbit coupling": 0.487, "optB86b-vdW": 0.627, "LDA": 0.413, "HSE06": 1.476}, "valence_and_conduction_edges_against_the_vacuum_above_eV": {"r²SCAN+rVV10": [-6.138, -5.05], "rev-vdW-DF2": [-5.868, -5.233], "rev-vdW-DF2 with spin–orbit coupling": [-5.714, -5.227], "optB86b-vdW": [-5.816, -5.189], "LDA": [-5.772, -5.359], "HSE06": [-6.355, -4.879]}, "their_places": {"r²SCAN+rVV10": ["Γ, with 35% and 65% on the layers from the bottom", "M, with 48% and 52% on the layers from the bottom"], "rev-vdW-DF2 with spin–orbit coupling": ["Γ, with 73% and 27% on the layers from the bottom", "M, with 14% and 86% on the layers from the bottom"], "HSE06": ["Γ, with 36% and 64% on the layers from the bottom", "M, with 52% and 48% on the layers from the bottom"]}}, "second hollow": {"sites": "AbC BaC", "energy_over_the_first_hollow_meV_per_cell": {"r²SCAN+rVV10": -2.88, "optB86b-vdW": -3.94, "LDA": -5.91, "HSE06-D3(BJ)": -2.74}, "spacing_A": {"r²SCAN+rVV10": 3.147, "rev-vdW-DF2": 3.072, "optB86b-vdW": 3.077, "LDA": 2.939}, "potential's_step_mV": {"r²SCAN+rVV10": -132.2, "rev-vdW-DF2": -78.8, "optB86b-vdW": -64.4, "LDA": -152.6, "HSE06-D3(BJ)": -109.8}, "upward_force_left_on_the_upper_layer_eV_per_A_per_cell": {"HSE06-D3(BJ)": -0.112}, "electrons_moved_up_1e12_per_cm2": {"r²SCAN+rVV10": [0.8]}, "shear_mode_of_rigid_layers_per_cm": {"r²SCAN+rVV10": 12.6, "rev-vdW-DF2": 12.6, "optB86b-vdW": 12.6, "LDA": 12.8}, "breathing_mode_of_rigid_layers_per_cm": {"r²SCAN+rVV10": 28.4, "rev-vdW-DF2": 29.1, "optB86b-vdW": 28.9, "LDA": 30.9}, "gap_eV": {"r²SCAN+rVV10": 1.057, "rev-vdW-DF2": 0.639, "rev-vdW-DF2 with spin–orbit coupling": 0.504, "optB86b-vdW": 0.639, "LDA": 0.39, "HSE06": 1.462}, "valence_and_conduction_edges_against_the_vacuum_above_eV": {"r²SCAN+rVV10": [-6.155, -5.098], "rev-vdW-DF2": [-5.909, -5.27], "rev-vdW-DF2 with spin–orbit coupling": [-5.76, -5.256], "optB86b-vdW": [-5.859, -5.221], "LDA": [-5.822, -5.431], "HSE06": [-6.369, -4.907]}, "their_places": {"r²SCAN+rVV10": ["Γ, with 11% and 89% on the layers from the bottom", "M, with 100% and 0% on the layers from the bottom"], "rev-vdW-DF2 with spin–orbit coupling": ["Γ, with 25% and 75% on the layers from the bottom", "M, with 99% and 1% on the layers from the bottom"], "HSE06": ["Γ, with 16% and 84% on the layers from the bottom", "M, with 98% and 2% on the layers from the bottom"]}}, "bridge": {"sites": "midway between the hollows", "energy_over_the_first_hollow_meV_per_cell": {"r²SCAN+rVV10": 10.87, "LDA": 8.22, "HSE06-D3(BJ)": 18.79}, "spacing_A": {"r²SCAN+rVV10": 3.24, "LDA": 3.029}, "potential's_step_mV": {"r²SCAN+rVV10": -95.9, "LDA": -89.6, "HSE06-D3(BJ)": -78.6}, "upward_force_left_on_the_upper_layer_eV_per_A_per_cell": {"HSE06-D3(BJ)": -0.111}}, "eclipsed": {"sites": "AbC CbA", "energy_over_the_first_hollow_meV_per_cell": {"r²SCAN+rVV10": 62.7, "optB86b-vdW": 61.06, "LDA": 48.68, "HSE06-D3(BJ)": 102.72}, "spacing_A": {"r²SCAN+rVV10": 3.663, "rev-vdW-DF2": 3.566, "optB86b-vdW": 3.567, "LDA": 3.447}, "potential's_step_mV": {"r²SCAN+rVV10": -117.3, "rev-vdW-DF2": -74.9, "optB86b-vdW": -59.8, "LDA": -153.0, "HSE06-D3(BJ)": -92.7}, "upward_force_left_on_the_upper_layer_eV_per_A_per_cell": {"HSE06-D3(BJ)": -0.099}}}, "sliding_between_the_hollows": {"change_in_the_step_from_the_first_to_the_second_mV": {"r²SCAN+rVV10": -79.5, "rev-vdW-DF2": -108.8, "optB86b-vdW": -107.3, "LDA": -156.8, "HSE06-D3(BJ)": -63.1}, "half_the_change_in_polarisation_pC_per_m": {"r²SCAN+rVV10": 0.352, "rev-vdW-DF2": 0.482, "optB86b-vdW": 0.475, "LDA": 0.694, "HSE06-D3(BJ)": 0.279}, "methods_agree_on_that_change's_sign": "yes", "methods_agree_on_the_lower_hollow": "yes", "barrier_from_the_lower_hollow_meV_per_cell": {"r²SCAN+rVV10": 13.8, "LDA": 14.38}, "barrier_from_the_lower_hollow_meV_per_A2": {"r²SCAN+rVV10": 1.172, "LDA": 1.268}, "barrier_from_the_higher_hollow_meV_per_cell": {"r²SCAN+rVV10": 10.92, "LDA": 8.47}, "largest_shear_stress_out_of_the_lower_hollow_MPa": {"r²SCAN+rVV10": 266.0, "optB86b-vdW": 271.0, "LDA": 279.0}}, "r²SCAN+rVV10_along_the_long_diagonal": {"shift_from_the_eclipsed_stacking_A": [0.0, 1.064, 2.129, 2.661, 3.193, 3.725, 4.257, 5.321], "energy_meV_per_cell": [62.7, 37.55, 0.0, 6.53, 10.87, 4.54, -2.88, 36.89], "spacing_A": [3.663, 3.444, 3.155, 3.199, 3.24, 3.193, 3.147, 3.441], "potential's_step_mV": [-117.3, -99.6, -52.7, -67.1, -95.9, -122.2, -132.2, -118.5]}, "r²SCAN+rVV10_structure_in_the_second_hollow": {"cell_A": [[3.1928, -1.8434, 0.0], [3.1928, 1.8434, 0.0], [0.0, 0.0, 24.0]], "fractional_positions": {"S": "0.0000 0.0000 0.3097; 0.3333 0.3333 0.5656", "Hf": "0.3333 0.3333 0.3674; 0.0000 0.0000 0.6234", "Se": "0.6667 0.6667 0.4344; 0.6667 0.6667 0.6903"}}, "run_times": ["r²SCAN+rVV10 relaxation in VASP, 6 runs (3 to 6 atoms): 65 to 395 s each on 8 vCPUs (AMD EPYC, Intel Xeon).", "r²SCAN+rVV10 relaxation in VASP, 6 runs (6 atoms): 326 to 513 s each on 16 vCPUs (AMD EPYC, Intel Xeon).", "r²SCAN+rVV10 single point and bands in VASP, 2 runs (6 atoms): 147 to 162 s each on 16 vCPUs (Intel Xeon).", "r²SCAN+rVV10 single points in VASP, 2 runs (6 atoms): 559 to 618 s each on 8 vCPUs (AMD EPYC).", "rev-vdW-DF2 relaxation in VASP, 10 runs (3 to 6 atoms): 26 to 414 s each on 8 vCPUs (AMD EPYC, Intel Xeon).", "rev-vdW-DF2 single point and bands in VASP, 2 runs (6 atoms): 135 to 204 s each on 8 vCPUs (AMD EPYC).", "rev-vdW-DF2 single point and bands with spin–orbit coupling in VASP, 2 runs (6 atoms): 238 to 386 s each on 16 vCPUs (AMD EPYC).", "rev-vdW-DF2 single points in VASP, 2 runs (6 atoms): 237 to 273 s each on 8 vCPUs (AMD EPYC, Intel Xeon).", "optB86b-vdW relaxation in VASP, 10 runs (3 to 6 atoms): 49 to 487 s each on 8 vCPUs (AMD EPYC, Intel Xeon).", "optB86b-vdW single point and bands in VASP, 2 runs (6 atoms): 96 to 238 s each on 8 vCPUs (AMD EPYC, Intel Xeon).", "optB86b-vdW single points in VASP, 2 runs (6 atoms): 520 to 634 s each on 8 vCPUs (AMD EPYC).", "LDA relaxation in VASP, 10 runs (3 to 6 atoms): 19 to 737 s each on 8 vCPUs (AMD EPYC, Intel Xeon).", "LDA single point and bands in VASP, 2 runs (6 atoms): 77 to 120 s each on 8 vCPUs (AMD EPYC).", "LDA single points in VASP, 2 runs (6 atoms): 273 to 281 s each on 8 vCPUs (AMD EPYC).", "HSE06-D3(BJ) single point in VASP, 4 runs (6 atoms): 425 to 1,332 s each on 32 vCPUs (AMD EPYC, Intel Xeon).", "r²SCAN+rVV10 single points with spin in VASP, 2 runs (6 atoms): 439 to 599 s each on 8 vCPUs (Intel Xeon).", "r²SCAN+rVV10 single points of the layers, together and alone, in VASP, 2 runs (6 atoms): 252 to 356 s each on 8 vCPUs (AMD EPYC)."]}